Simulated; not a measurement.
{"formula": "K2LiEuCl6", "space_group": "Fm-3m", "property": "refractive index and optical absorption", "method": {"name": "r²SCAN+rVV10 by independent particles, moved to HSE06's gap, without excitons, local fields, phonons or spin–orbit coupling", "program": "dft", "known_error": "We have no test on magnets, and in our tests on 54 other crystals with direct gaps over 1.2 eV, it missed the refractive index measured below the gap by 3% on average."}, "notes": ["Spin–orbit coupling, which is left out, splits a partly filled f shell, and may change the gap and this spectrum markedly.", "The onsets share the error of HSE06's gap. We have no test on trivalent europium, whose empty 4f level may set the gap, and in our tests on three chalcogenides of divalent europium, whose gaps start from 4f levels, HSE06 was 1 to 1.5 eV narrower than the measured gap.", "The remaining notes are on the crystal's structure and ground state.", "r²SCAN puts Eu's filled 4f levels too high, which narrows the gap of a compound of divalent Eu or closes it, and its volume can be 5% too small. It also binds trivalent Eu too weakly, by about 0.6 eV for each Eu atom beyond its usual error, in our test against measurement.", "Beside the open 4f shell of trivalent Ce, Eu or Yb, the gap in r²SCAN+rVV10 usually opens at the 4f levels, and was 4 to 8 times too narrow in our tests on five oxides.", "r²SCAN+rVV10 can choose the wrong magnetic order, or give one to a crystal that really has none."], "caution": "Some of these results are doubtful; see the notes after them.", "structure": {"cell": {"a": 10.273}, "sites": [["K", "8c", 0.25, 0.25, 0.25], ["Li", "4a", 0, 0, 0], ["Eu", "4b", 0.5, 0.5, 0.5], ["Cl", "24e", 0.2422, 0, 0]], "relaxed_in": "r²SCAN+rVV10", "starting_structure": "a calculated one from the Materials Project"}, "values": {"refractive_index_at_long_wavelengths": 1.69, "electronic_permittivity": 2.86, "refractive_index_at_589_nm": 1.77, "abbe_number": null, "onset_of_direct_absorption_at_1_per_μm_eV": 2.52, "onset_above_band_gap_eV": 0.12, "onset_of_direct_absorption_at_10_per_μm_eV": 2.67, "direct_absorption_at_589_nm_per_μm": 0, "efficiency_of_an_ideal_solar_cell_0.5_μm_thick_by_direct_absorption_percent": 11.4}, "ground_state": {"method": "r²SCAN+rVV10", "program": "dft", "energy_above_hull_meV_per_atom": 73, "magnetic_order": "ferromagnetic", "kind_of_order_is_decided_in_this_method": false}, "notes_on_the_results": {"notes": ["Every transition is moved up by 2.04 eV, which makes the least direct gap 2.48 eV, as in HSE06. The band gap in HSE06 is 2.41 eV, and without phonons nothing is absorbed between the two.", "The transition across r²SCAN+rVV10's least direct gap, at L, is forbidden or nearly so: its Kane energy 2|p|²/m is under 0.01 eV. No transition at that point up to 3.0 eV higher has a mean Kane energy of 1 eV.", "The polarisations' onsets lie close together: their spread, from where one reaches 1 per μm to where all do, is 0.07 eV.", "Up to 9 eV, the mean ε₂, smoothed by 0.1 eV, has peaks of 1.3 at 2.8 eV, 0.68 at 3.6 eV and 0.66 at 4.2 eV.", "The mean index rises by 0.2375 from 656 to 486 nm, for an Abbe number of 3.3, which doesn't count, since the crystal absorbs at or near those wavelengths.", "Sunlight (AM1.5G) offers 7.4 mA/cm² above the band gap of 2.41 eV, of which a film 500 nm thick on a mirror, with no reflection at its front, absorbs 5.9 by direct transitions. With only the radiative loss of a perfect absorber with that gap, a film's efficiency would be 11.4%. That is as uncertain as the absorption near the edge.", "The shift exceeds the gap that it corrects, so the strength of the absorption near the edge is uncertain. Where that absorption is strong, the index is uncertain too, even at long wavelengths. In a magnet one shift for all transitions is crude, and those within an ion's own shell, which colour many such crystals, are missing. Its magnetic order, with its orbitals, has less symmetry than the given structure, and so adds to any difference between polarisations. Domains, or warmth, would average that part out. r²SCAN+rVV10 misplaces the f levels of Eu, so the transitions from or to them are unreliable.", "The order of its spins splits polarisations that the given structure makes alike, so the spread of the onsets is unsure, and the birefringence may owe something to that order.", "The remaining notes are on the crystal's structure and ground state.", "Its Eu has a moment of about 6 μB, which marks it as trivalent, or nearly so. The real trivalent ion has no moment in its ground state, since its orbital moment, which is left out here, cancels its spin. r²SCAN+rVV10 also puts its one empty majority-spin 4f level at or just above the Fermi level, which closes any real gap or makes it far too narrow.", "The magnetic order is undecided, since the lowest states are too close to rank with confidence. The spins lie 7.2 Å or more apart and hardly couple, so they would be paramagnetic at all but the lowest temperatures.", "A distortion to a lower symmetry strains the crystal by up to 1.5% and shifts atoms by up to 0.08 Å, which is averaged out in the structure that is given."]}, "run_times": {"this_property": ["HSE06 single point with band energies (10 atoms, 3×3×3 k-mesh, bands at 4 k-points, spin-polarised): 16 s on 16 vCPUs (AMD EPYC).", "r²SCAN+rVV10 single point with independent-particle optics (10 atoms, 5×5×5 k-mesh, 104 bands, k·p interpolation between the k-points, spin-polarised): 76 s on 4 vCPUs (Intel Xeon).", "r²SCAN+rVV10 single point with independent-particle optics (10 atoms, 5×5×5 k-mesh, 1 k-point for the optics, 26 empty bands, spin-polarised): 66 s on 4 vCPUs (Intel Xeon).", "Together these used 14 vCPU-minutes."]}}